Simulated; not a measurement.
{"formula": "MnIn3Br5", "space_group": "I4/mcm", "property": "magnetic ordering temperature, exchange couplings and magnons", "method": {"name": "r²SCAN+U+rVV10 (U = 1.7 eV on Mn) fit to collinear orders' energies, with a classical Monte Carlo", "program": "The DFT code and UppASD 6.0.2", "known_error": "On oxides and fluorides with a U it was mostly too low, and came within a quarter of the measured ordering temperature for 7 of 9 in our first test but only 1 of 11 in a second, where it gave 0.1 to 2 times the measured one, and it was far too high for a ferromagnetic iodide."}, "notes": ["The couplings are from the energies of collinear orders, with the relaxed crystal held. 10 runs were made, in cells of up to 36 atoms. The k-meshes have 8 to 16 points.", "The magnons are from linear spin-wave theory without anisotropy.", "The Curie–Weiss temperature is much rougher than an ordering temperature, and can have the wrong sign where couplings compete.", "A coupling's neighbours are the number of such pairs that an atom of its first site has, on average.", "With the same couplings, quantum spins S would have mean-field and Curie–Weiss temperatures (S + 1)/S times as large as these classical ones.", "With a U the couplings and magnons may still be too strong. Classical spins order too low, which can hide that in the temperature.", "The remaining notes are on the crystal's structure and ground state.", "In our tests on five chlorides and bromides, the gap in r²SCAN with a U was up to 1.5 eV too narrow.", "r²SCAN+U+rVV10 can choose the wrong magnetic order, or give one to a crystal that really has none."], "caution": "Some of these results are doubtful; see the notes after them.", "structure": {"cell": {"a": 8.257, "c": 16.106}, "sites": [["Mn", "4b", 0, 0.5, 0.25], ["In", "4a", 0, 0, 0.25], ["In", "8h", 0.1458, 0.6458, 0], ["Br", "4c", 0, 0, 0], ["Br", "16l", 0.1672, 0.6672, 0.3483]], "relaxed_in": "r²SCAN+U+rVV10 (U = 1.7 eV on Mn)", "starting_structure": "a calculated one from the Alexandria database"}, "values": {"neel_temperature_K": 7.2, "mean_field_temperature_K": 11, "curie_weiss_temperature_K": -11, "model_keeps_the_order": true, "magnon_bandwidth_meV": 1.1, "fastest_magnon_speed_km_per_s": 0.63, "slowest_magnon_speed_km_per_s": 0.49, "mean_spins_with_what_they_induce_μB": {"Mn": 5.0}, "chief_couplings": [{"pair": "Mn–Mn", "distance_Å": 5.84, "neighbours": 4, "spins": "opposed", "J_meV": -0.59}, {"pair": "Mn–Mn", "distance_Å": 8.05, "neighbours": 2, "spins": "opposed", "J_meV": -0.19}]}, "ground_state": {"method": "r²SCAN+U+rVV10", "program": "dft", "energy_above_hull_meV_per_atom": 41, "magnetic_order": "antiferromagnetic"}, "notes_on_the_results": {"notes": ["They are fitted to E = −Σ J e·e over pairs of unit vectors, so a positive J favours parallel spins. There are 3 couplings, out to 8.3 Å, which take in those of longer bonds. Of the couplings, 1 is too small to tell from none, and taken as none. The fit misses the energies by 0.08 meV per spin, where those energies span 2.8 meV per spin. So large a misfit could hide weak couplings that matter, so the results are rough.", "All of one atom's couplings add up to: Mn +2.72 meV. In such a sum each counts as positive where it favours this order. In the model, parallel spins lie 2.7 meV per spin above this order, with the structure held.", "In the model this order is stable against every small turn, so no spiral, canting or other order lies lower."]}, "run_times": {"this_property": ["r²SCAN+U+rVV10 single point, 2 runs (18 atoms, 16 k-points, spin-polarised): 26 to 28 s each on 4 vCPUs (Intel Xeon).", "r²SCAN+U+rVV10 single point, 8 runs (36 atoms, spin-polarised): from 13 s to 29 s (both of those: 8 k-points) on 16 vCPUs (Intel Xeon), summing to 2.8 min.", "UppASD, classical Heisenberg Monte Carlo temperature scan with the model's ground state and spin waves (2 spins and 6 couplings per cell, supercells of some thousands of spins): 14 s on 16 vCPUs (Intel Xeon).", "Together these used 51 vCPU-minutes."]}}